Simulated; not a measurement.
{"formula": "Tl3PrPm2Te6", "space_group": "C2/m", "property": "refractive index and optical absorption", "method": {"name": "r²SCAN+rVV10 by independent particles, moved to HSE06's gap, without excitons, local fields, phonons or spin–orbit coupling", "program": "our DFT code", "known_error": "We have no test with 4f electrons held in the core, and in our tests on 54 other crystals with direct gaps over 1.2 eV, it missed the refractive index measured below the gap by 3% on average."}, "notes": ["The onsets share the error of HSE06's gap. In our tests on six semiconductors with 4f electrons in the core, HSE06's gap was narrower than the measured one, mostly an edge of absorption, by 0.35 eV on average and by up to 0.6.", "Coordinates of k are in the reciprocal axes of the conventional cell.", "The remaining notes are on the crystal's structure and ground state.", "Pr and Pm are calculated as trivalent, with their 4f electrons held in the core, so those moments and levels are left out. Their PAW files are pslibrary's, regenerated with an added f projector that was set by agreement with VASP.", "Without spin–orbit coupling, a narrow gap in r²SCAN+rVV10 of a compound of Sb, Te, Hg or Tl can be too wide as well as too narrow.", "With spin–orbit coupling a gap in r²SCAN+rVV10 is usually too narrow, so it needn't be nearer the real one than the gap without.", "The ground state's values with spin–orbit coupling are our DFT code's without it, plus the changes that VASP finds in r²SCAN, since our DFT code can't add it with our PAW files that hold 4f electrons in the core."], "caution": "Some of these results are doubtful; see the notes after them.", "structure": {"cell": {"a": 7.83, "b": 13.563, "c": 8.488, "beta": 107.9}, "sites": [["Tl", "2a", 0, 0, 0], ["Tl", "4g", 0, 0.3345, 0], ["Pr", "2d", 0, 0.5, 0.5], ["Pm", "4h", 0, 0.1668, 0.5], ["Te", "4i", 0.2372, 0, 0.7223], ["Te", "8j", 0.2429, 0.3316, 0.7234]], "relaxed_in": "r²SCAN+rVV10", "starting_structure": "a calculated one from the Alexandria database"}, "values": {"refractive_index_at_long_wavelengths": 3.0, "electronic_permittivity": 8.98, "refractive_index_at_589_nm": 3.54, "refractive_index_at_589_nm_by_polarisation": {"along b": 3.53, "along a": 3.53, "perpendicular to the ab plane": 3.54}, "birefringence_at_long_wavelengths": 0.018, "birefringence_at_589_nm": 0.013, "abbe_number": null, "onset_of_direct_absorption_at_1_per_μm_eV": 2.21, "onset_above_band_gap_eV": 1.27, "onset_of_direct_absorption_at_10_per_μm_eV": 2.76, "direct_absorption_at_589_nm_per_μm": 0.092, "efficiency_of_an_ideal_solar_cell_0.5_μm_thick_by_direct_absorption_percent": 6.0}, "ground_state": {"method": "r²SCAN+rVV10", "program": "our DFT code", "energy_above_hull_meV_per_atom": 0, "magnetic_order_without_4f_moments": "none"}, "notes_on_the_results": {"notes": ["Every transition is moved up by 0.31 eV, which makes the least direct gap 1.80 eV, as in HSE06. The band gap in HSE06 is 0.93 eV, and without phonons nothing is absorbed between the two.", "The transition across r²SCAN+rVV10's least direct gap, at the zone-boundary point k = (0, 0, 0.5), is weak: its Kane energy 2|p|²/m is 0.03 eV, as a mean over polarisations. That is summed over the 2 transitions within about 0.03 eV of the lowest. The first transition at that point whose mean Kane energy is 1 eV or more lies 0.99 eV higher.", "Direct absorption that is under 1 per μm, but can still matter in a thick piece, begins at the least direct gap of 1.80 eV.", "The polarisations' onsets lie close together: their spread, from where one reaches 1 per μm to where all do, is 0.04 eV.", "Up to 9 eV, the mean ε₂, smoothed by 0.1 eV, has peaks of 13 at 3.1 eV and 19 at 4.5 eV.", "Light of 589 nm lies above the direct gap, so the index there is the real part of a complex one, which we haven't tested and which can change fast with the wavelength. The mean index rises by 0.5521 from 656 to 486 nm, for an Abbe number of 4.6, which doesn't count, since the crystal absorbs at or near those wavelengths.", "Sunlight (AM1.5G) offers 51.7 mA/cm² above the band gap of 0.93 eV, of which a film 500 nm thick on a mirror, with no reflection at its front, absorbs 10.8 by direct transitions. With only the radiative loss of a perfect absorber with that gap, a film's efficiency would be 6.0%. With so indirect a gap a real film also absorbs with a phonon's help, as silicon does, and could be far more efficient.", "If p, d or f levels of Tl and Te form a band edge, spin–orbit coupling mixes them, which can brighten a weak or forbidden transition, though not one that parity forbids. The 4f electrons of Pr and Pm are held in the core, so every transition from or to them is missing, and the real crystal can absorb light below these onsets.", "Spin–orbit coupling, which is left out, narrows the least direct gap by an estimated 0.17 eV, and may move the onsets by as much. The absorption at 589 nm could then be much stronger.", "The remaining notes are on the crystal's structure and ground state.", "The ground state's band edges weren't searched for again with spin–orbit coupling, so its gap with that may be too wide."]}, "run_times": {"this_property": ["Our DFT code, HSE06 single point with band energies (12 atoms, 36 k-points, bands at 5 k-points): 3.0 min on 32 vCPUs (Intel Xeon).", "Our DFT code, r²SCAN+rVV10 single point with independent-particle optics (12 atoms, 100 k-points, 172 bands, k·p interpolation between the k-points): 32 s on 16 vCPUs (AMD EPYC).", "Our DFT code, r²SCAN+rVV10 single point with independent-particle optics (12 atoms, 100 k-points, 1 k-point for the optics, 36 empty bands): 31 s on 16 vCPUs (Intel Xeon).", "Together these used 1.9 vCPU-hours."]}}